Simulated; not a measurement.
{"formula": "Ca4Al6O12Te", "space_group": "I-43m", "property": "band gap under pressure", "method": {"name": "r²SCAN, from cells of slightly less and more volume with the shape and atoms relaxed, at 0 K", "program": "dft", "known_error": "In our tests of r²SCAN on nine mostly stiff crystals without moments, the gap's dE/d ln V was on average 1.0 eV from the measured one and its dE/dP 7 meV per GPa, though a soft crystal's error per GPa can be many times that."}, "notes": ["The slopes leave out spin–orbit coupling, which can change them.", "The remaining notes are on the crystal's structure and ground state.", "The gap in r²SCAN is typically 20 to 30% too narrow, by our tests.", "With spin–orbit coupling a gap in r²SCAN is usually too narrow, so it needn't be nearer the real one than the gap without."], "values": {"gap_slope_with_pressure_meV_per_GPa": 61.1, "gap_slope_with_log_volume_eV": -5.73, "least_direct_gap_slope_with_log_volume_eV": -5.7, "hydrostatic_bulk_modulus_GPa": 93.8}, "structure": {"cell": {"a": 9.16}, "sites": [["Ca", "8c", 0.1968, 0.1968, 0.1968], ["Al", "12d", 0.25, 0.5, 0], ["O", "24g", 0.1504, 0.1504, 0.4372], ["Te", "2a", 0, 0, 0]], "relaxed_in": "r²SCAN", "starting_structure": "a calculated one from the Materials Project"}, "ground_state": {"method": "r²SCAN", "program": "dft", "energy_above_hull_meV_per_atom": 0, "band_gap_eV": 3.67, "band_gap_with_spin_orbit_eV": 3.48, "magnetic_order": "none"}, "notes_on_the_results": {"notes": ["With 2% less and more volume (steps of 0.02 in ln V), and the shape and atoms relaxed, the pressure changes by +1.95 and −1.80 GPa, which is a bulk modulus of 93.8 GPa.", "The r²SCAN gap changes by +113 meV when squeezed and by −116 meV when stretched, so dE/d ln V is −5.73 eV and dE/dP is 61.1 meV per GPa.", "The least direct gap changes by +112 meV when squeezed and by −116 meV when stretched, so its dE/d ln V is −5.70 eV and its dE/dP is 60.8 meV per GPa."]}, "run_times": {"this_property": ["r²SCAN relaxation in a fixed cell, 3 runs (23 atoms, 5×5×5 k-mesh): from 14 s (2 steps) to 24 s (4 steps) on 16 vCPUs (AMD EPYC), summing to 61 s.", "r²SCAN single point with band energies, 3 runs (23 atoms, 3×3×3 k-mesh, bands at 9 k-points): 14 to 15 s each on 4 vCPUs (AMD EPYC), summing to 44 s.", "Together these used 19 vCPU-minutes."]}}